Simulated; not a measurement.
{"formula": "C17H17BrO4", "space_group": "P-1", "property": "Bader charges", "method": {"name": "r²SCAN+rVV10, with Bader's analysis of the density", "program": "our DFT code", "known_error": "In our tests on over 100 crystals, our DFT code's and VASP's mean charges of an element differed by 0.01 e in the median, and by about 0.3 e at most, in perchlorates, where our DFT code's match a calculation with all the electrons."}, "notes": ["Sites are numbered by element in the order of the structure's list, and are given only where an element's atoms differ by 0.05 e or more.", "A Bader charge is not an oxidation state: in a salt it's usually smaller, and in an alloy it also counts how the atoms share the space.", "Our own script averages the atoms' charges, and gives any maximum of the density on a bond between two like atoms of a non-metal or metalloid to those atoms.", "The remaining notes are on the crystal's structure and ground state.", "In a crystal of molecules, the gap in r²SCAN+rVV10 was typically 35 to 45% narrower than by G₀W₀ in our tests."], "values": {"mean_charges_e": {"C": 0.22, "H": 0.06, "O": -1.17, "Br": -0.08}, "charges_of_unlike_sites_e": {"C1": 0.45, "C2": 0.02, "C3": 0.97, "C4": 0.01, "C5": -0.01, "C6": 1.62, "C7": -0.01, "C8": 0.03, "C9": -0.13, "C10": 0.03, "C11": 1.03, "C12": -0.07, "C13": -0.02, "C14": 0.02, "C15": -0.07, "C16": -0.04, "C17": -0.09, "H1": 0.12, "H2": 0.01, "H3": 0.0, "H4": 0.06, "H5": 0.02, "H6": 0.03, "H7": 0.08, "H8": 0.09, "H9": 0.01, "H10": 0.01, "H11": 0.04, "H12": 0.14, "H13": 0.11, "H14": 0.03, "H15": 0.03, "H16": 0.12, "H17": 0.13, "O1": -1.12, "O2": -1.13, "O3": -1.22, "O4": -1.19}, "mean_basin_volumes_Å3": {"C": 9.7, "H": 6.6, "O": 15.4, "Br": 36.4}}, "structure": {"cell": {"a": 6.042, "b": 9.209, "c": 14.539, "alpha": 78.69, "beta": 78.49, "gamma": 82.18}, "sites": [["C", "2i", 0.0358, 0.017, 0.3599], ["C", "2i", 0.0725, 0.4414, 0.1685], ["C", "2i", 0.0647, 0.769, 0.4523], ["C", "2i", 0.0685, 0.9834, 0.2586], ["C", "2i", 0.0814, 0.5082, 0.2451], ["C", "2i", 0.1036, 0.4118, 0.6], ["C", "2i", 0.105, 0.4865, 0.6809], ["C", "2i", 0.116, 0.0968, 0.8636], ["C", "2i", 0.1268, 0.6168, 0.8334], ["C", "2i", 0.1521, 0.0451, 0.7672], ["C", "2i", 0.2609, 0.0447, 0.3807], ["C", "2i", 0.3052, 0.784, 0.454], ["C", "2i", 0.3002, 0.5509, 0.6827], ["C", "2i", 0.3123, 0.6162, 0.7596], ["C", "2i", 0.3371, 0.0965, 0.8949], ["C", "2i", 0.3923, 0.9147, 0.4259], ["C", "2i", 0.4253, 0.2167, 0.9035], ["H", "2i", 0.0213, 0.2869, 0.4791], ["H", "2i", 0.008, 0.0222, 0.9166], ["H", "2i", 0.0256, 0.2087, 0.8581], ["H", "2i", 0.0843, 0.8837, 0.6337], ["H", "2i", 0.1381, 0.0796, 0.2097], ["H", "2i", 0.1962, 0.8882, 0.2509], ["H", "2i", 0.2157, 0.4365, 0.1107], ["H", "2i", 0.2332, 0.5567, 0.2475], ["H", "2i", 0.2342, 0.1302, 0.7127], ["H", "2i", 0.2707, 0.9438, 0.7677], ["H", "2i", 0.3355, 0.3271, 0.8904], ["H", "2i", 0.405, 0.6836, 0.481], ["H", "2i", 0.4444, 0.5472, 0.625], ["H", "2i", 0.4333, -0.0121, 0.9087], ["H", "2i", 0.4102, 0.7918, 0.0756], ["H", "2i", 0.4633, 0.6659, 0.7612], ["H", "2i", 0.4357, 0.0736, 0.5677], ["O", "2i", 0.0675, 0.6755, 0.3821], ["O", "2i", 0.0677, 0.0976, 0.5687], ["O", "2i", 0.2413, 0.4252, 0.5264], ["O", "2i", 0.3331, 0.1663, 0.3534], ["Br", "2i", 0.1499, 0.6947, 0.9421]], "relaxed_in": "r²SCAN+rVV10", "starting_structure": "a measured one from the Crystallography Open Database"}, "ground_state": {"method": "r²SCAN+rVV10", "program": "our DFT code", "energy_above_hull_meV_per_atom": 238, "magnetic_order": "none"}, "notes_on_the_results": {"notes": ["The basins leave out 3% of the cell, where the density is under 0.001 electrons per bohr³."]}, "run_times": {"this_property": ["Our DFT code, r²SCAN+rVV10 single point with Bader charges (78 atoms, 60 k-points): 1.7 min on 16 vCPUs (Intel Xeon)."]}}